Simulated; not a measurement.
{"formula": "CaMg(AsO4)F", "space_group": "C2/c", "property": "point defect", "of": {"defect": "La on Ca's site"}, "method": {"name": "r²SCAN supercell at one k-point, searched from several starting structures in PBEsol, corrected for its size, and set against HSE06's band edges", "program": "VASP 6.6.1, with our DFT code for the band edges and the permittivity, and pydefect 0.10.1 for the correction"}, "notes": ["Charges from +1 to −1 were calculated, in a supercell of 80 atoms whose images lie 10.0 Å apart. There, at one mean-value k-point, away from Γ, VASP relaxed eleven defect structures with PBEsol, and then, with r²SCAN, the best at each charge that the defect held. A relaxation stops, often at its first step in the second functional, once it is predicted to gain under 4 meV more in the first or 8 meV in the second, and that gain is counted. One that runs out of steps may have up to 50 meV left. The size correction (after Kumagai and Oba) uses a static permittivity of 7.9 to 15.1 by axis.", "Where La has a partly filled d or f shell, its levels are less sure, since r²SCAN misplaces such a shell.", "The remaining notes are on the crystal's structure and ground state.", "The gap in r²SCAN is typically 20 to 30% too narrow, by our tests."], "caution": "Some of these results are doubtful; see the notes after them.", "structure": {"cell": {"a": 6.698, "b": 8.944, "c": 7.066, "beta": 113.42}, "sites": [["Ca", "4e", 0, 0.3322, 0.25], ["Mg", "4a", 0, 0, 0], ["As", "4e", 0, 0.6787, 0.25], ["O", "8f", 0.1133, 0.2152, 0.6203], ["O", "8f", 0.179, 0.438, 0.9231], ["F", "4e", 0, 0.0818, 0.25]], "relaxed_in": "r²SCAN", "starting_structure": "a calculated one from the Materials Project"}, "values": {"host_band_gap_eV": 6.32, "stable_charges": null, "transition_levels": [{"charges": "+1/0", "above_valence_band_eV": null, "below_conduction_band_eV": null}, {"charges": "0/-1", "above_valence_band_eV": null, "below_conduction_band_eV": null}], "formation_energy_with_fermi_level_at_valence_band_top_eV": {"+1": -3.5, "0": null, "-1": 6.78}, "formation_energy_with_fermi_level_in_mid_gap_eV": -0.34, "growth_for_these_energies": {"favours_the_defect": "most", "chemical_potentials_from_elements_at_0_K_eV": {"La": -6.19, "Ca": -4.84}, "in_equilibrium_with": ["solid MgF₂ from the Materials Project", "solid MgO from the Materials Project", "solid LaAsO₃ from the Materials Project", "solid LaAsO₄ from the Materials Project"]}, "unpaired_electrons": {"+1": 0, "0": 1, "-1": 0}}, "ground_state": {"method": "r²SCAN", "program": "our DFT code", "energy_above_hull_meV_per_atom": 0, "magnetic_order": "none"}, "notes_on_the_results": {"notes": ["Aligned by the mean electrostatic potential, HSE06's valence-band top lies 0.83 eV below r²SCAN's, and its conduction-band bottom 0.39 eV above r²SCAN's, whose gap is 5.10 eV with the supercell's settings. Unless it is said below, a deep level stays put while those edges move, so its depth changes by that edge's shift.", "The charges' crossing (+1/−1) lies 5.14 eV above the valence-band top.", "At a charge of +1, it has 1 F at 2.36 Å and 6 O at 2.46 to 2.63 Å, where Ca had 1 F at 2.24 Å and 6 O at 2.42 to 2.63 Å. At a charge of −1, it has 5 O at 2.17 to 2.69 Å and 1 F at 2.43 Å, where Ca had 1 F at 2.24 Å and 6 O at 2.42 to 2.63 Å (of which 1 O is now 2.89 Å away), and one O atom has moved 0.8 Å off its site. At a charge of 0 the defect has the localised electron. 30% of its orbital is on one As, with 59% in all on three O nearby. The As's 4 bonds to O, of 1.70 Å, lengthen by between 0.06 and 0.20 Å. The As moves 0.23 Å relative to those neighbours.", "The following capture's numbers are only for information, and aren't settled, since the energy of one of its two charges isn't. At a charge of 0 the defect can capture a hole from the valence-band top, which frees 4.77 eV. The atoms then move, by 3.9 amu^½ Å in mass-weighted distance, and give 2.48 eV to phonons, so the emission peaks at 2.29 eV. Of that relaxation, 0.46 eV is the correction for the cell's size, mostly for the ions' polarisation beyond it. The motion and its forces are only those within the cell. By the forces that set off that motion, the phonons' mean energy is 58 meV, and so the Huang–Rhys factor is 43. That makes the band 0.89 eV wide at half its height in the cold, and 0.99 eV at 300 K. The two states' parabolas cross 0.53 eV up, which is the classical barrier to capture without light. Any error in HSE06's gap passes into these energies.", "At a charge of 0 the electron is loosely trapped. In our tests such ones came out up to 1.1 eV deeper than in HSE06, so that charge's energy and levels aren't settled.", "These numbers aren't settled, and are only for information. The charges that came out stable are +1, 0 and −1. With the Fermi level at the valence-band top, the formation energy came out at 1.26 eV at a charge of 0. A localised carrier's energy is from an orbital of the distorted cell without it, and moves with its band edge from r²SCAN to HSE06. Counted from the valence-band top, the runs put the level (+1/0) at 4.77 eV and the level (0/−1) at 5.51 eV.", "F₂ and O₂ are taken as no richer than at 1000 K and 1 bar, and all else is at 0 K. With the Fermi level less than 3.50 eV above the valence-band top its energy is below zero, so it would form until it had pushed the Fermi level back.", "Only the nearest neighbours are listed, so longer bonds may be left out. HSE06 often makes so wide a gap too narrow, by a few tenths of an eV or, in the widest, by over 2 eV, so levels may lie further from one edge or both than is given, and one just inside the true gap may be missed. The edges' error also passes into the formation energies of charged states, and of those with a shallow or localised carrier.", "The remaining notes are on the crystal's structure and ground state.", "The crystal's relaxation began in space group Cc with 16 atoms in the primitive cell, and ended within 0.03 Å of the higher symmetry of space group C2/c."], "on_the_method": {"known_error": "Twenty donors' levels were 0.15 eV from measured ones on average, but the seven deeper than 0.1 eV were 0.4 off and the worst 1.4; formation energies were 0.5 eV off for Schottky and Frenkel pairs, nearly all in halides, and a like calculation of neutral oxygen vacancies was 0.8 eV off."}}, "run_times": {"this_property": ["Our DFT code, r²SCAN single point (16 atoms, 48 k-points): 9 s on 4 vCPUs (AMD EPYC).", "Our DFT code, HSE06 single point (16 atoms, 30 k-points): 26 s on 16 vCPUs (AMD EPYC).", "Our DFT code, r²SCAN single point with band energies (16 atoms, 120 k-points, bands at 4 k-points): 17 s on 4 vCPUs (AMD EPYC).", "Our DFT code, r²SCAN DFPT Γ-point phonons, permittivity and Born charges with their ground state (16 atoms, 48 k-points, further k-points of its own for the field's response): 34 s on 16 vCPUs (AMD EPYC).", "pydefect, finite-size charge corrections, 18 runs: 2 to 3 s each on 4 vCPUs (AMD EPYC), summing to 44 s.", "Its runs, timed or not, include those on the perfect crystal, and any on an element, but not those behind its hull of competing phases."]}}